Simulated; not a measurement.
{"reaction": "[VO(H₂O)₅]²⁺ + H₂PO₄⁻ ⇌ [VO(H₂PO₄)(H₂O)₄]⁺ + H₂O", "what": "Binding of H₂PO₄⁻, to give V(IV) with 1 × phosphate, at a net charge of +1", "ligand": {"name": "phosphate", "as_a_neutral_molecule": "H₃PO₄", "SMILES_without_its_movable_protons,_and_with_its_donors_numbered": "[O-:1]P([O-:2])([O-:3])=[O:4]"}, "about": "An equilibrium in water at 25 °C and infinite dilution, of the sort that decides what wet etches, cleans and polishes dissolve and keep in solution. A complex here has one central atom, and is given in its lowest form found, with whatever number of bound waters that has. Ions and ligands are crossed to fill series, so many of these species would really precipitate, polymerise or react further, or form too slowly to be seen, and none of that is considered.", "series": ["Binding of H₂PO₄⁻, to give M(IV) with 1 × phosphate, at a net charge of +1", "Binding of L, with a charge of −1, to give V(IV) with 1 × L, at a net charge of +1", "Binding of H₂PO₄⁻, to give V(IV) with n × phosphate, at a net charge of +2 − n"], "method": {"solvent": "There are two models of the water, both inside a continuum. The fuller one gives each solute 12 explicit outer waters, beyond any that are bound to its centre. The other has no outer waters. The continuum has no hydrogen bonds, and hydrates small or highly charged ions too weakly, so without outer waters a reaction that neutralises charge is often too favourable by many powers of ten.", "structures": "The learned potential OrbMol-v2, with a cheap continuum and corrections from DFT, searched the number of bound waters, the donors, the protons' places, the shape and the conformation. The lowest forms were then relaxed in B3LYP-D4 by PySCF, in C-PCM water with SMD's radii, with def2-SVP on H to F, def2-TZVP on heavier atoms (less the main groups' f functions), and diffuse functions on N, chalcogens and halogens. They were ranked by their free energy in ωB97M-V, the main method, less 8 kJ/mol for each bound water, which is our estimate of its gain from outer waters. The lowest was given outer waters, as were any close second and any likely form with one or two more bound waters, which may last only among outer ones. The lowest of those was then taken, by that method and the potential's vibrations, or by DFT's own where those were in doubt. It's used in every method. The model with no outer waters uses the form from which that cluster was begun, which needn't be its own lowest. Except under its clusters, a species is described below as it is with no outer waters.", "outer_waters": "The learned potential searched about 250 arrangements of the outer waters on that form, and B3LYP-D4 relaxed the whole of the likeliest cluster in which the solute keeps its protons and ligands. Its vibrations are from one-sided differences of DFT's forces, less the potential's estimate of their anharmonic error. A solute X has the chemical potential of X(H₂O)₁₂, less that of (H₂O)₁₂ at a twelfth of the liquid's concentration. One minimum so stands for the liquid's many arrangements. Bound waters may come off as it relaxes, which leaves more than 12 outer ones, and those further ones are subtracted at water's own chemical potential. The solute's conformation isn't searched again among the waters, so it may keep an inner hydrogen bond that they would really open. A free ligand, or an ion with only water's ligands, usually has the mean of two or three independent searches. Any CCSD(T) value with outer waters is ωB97M-V's, plus what CCSD(T) changes in the reaction without them, in which each proton is for this counted as H₃O⁺ less H₂O. There is none if a species has another form among the waters.", "free_energies": "All methods share the terms for nuclear motion: a rigid rotor with B3LYP-D4's unscaled harmonic vibrations, from differences of its forces, with Grimme's free-rotor entropy for modes under about 100 cm⁻¹. Small imaginary wavenumbers, which waters' nearly free turns often give, count as real. The terms include the spin's multiplicity and the symmetry number, which for a complex and its clusters is that of its donors on the nearest ideal polyhedron, halved if it's chiral and its ligand isn't. A linear complex has the whole molecule's, if that is larger. Other forms, conformers and orbital degeneracy aren't counted. Solutes are at 1 mol/L, and water is the pure liquid.", "energies": "Final energies are single points by PySCF, in the def2-TZVPD basis with density fitting, in SMD's continuum of water at 25 °C, with SMD18's radii for Br and I and at least 2 Å for each metal. Elements past Kr have def2's scalar-relativistic core potentials, and there is no other relativity, no spin–orbit coupling and no counterpoise correction. The second continuum is C-PCM, with 1.2 times the van der Waals radii (1.32 Å for H, and at least 2.4 Å for metals) and no surface tensions. The values in a vacuum are on the same structures. There most ions with two or more negative charges don't bind their last electrons, which only the basis holds in. Open shells are unrestricted. Several fillings of the centre's open shell were tried where its levels lie close.", "water": "With outer waters, a water molecule's chemical potential is the step from (H₂O)₁₂ to (H₂O)₁₃, by the means of about 16 searches of each. Without them, it's that of one molecule in the continuum, at 55.34 mol/L.", "properties": "Charges, spins and Wiberg's bond orders are of ωB97M-V's orbitals in SMD, in intrinsic atomic orbitals that are built on the free atoms' Hartree–Fock orbitals. The frontier levels are that calculation's too, where the lowest empty one is often a diffuse state, and the dipole is about the centre of mass.", "tests": "Of 464 species that were searched again with twice the starts, 13 came out over 14 kJ/mol lower with outer waters, which is 2.5 powers of ten in a constant, and 13 as much higher. The largest fall was 25 kJ/mol. Of 925 searches of outer waters on ions that had several, 1 ended over 25 kJ/mol above their middle one, or the lower of two. Such a stray is left out, but wouldn't be noticed in a complex with a ligand, which nearly always has only one. In 189 reactions with no outer waters, ωB97M-V/def2-QZVPPD was 2.9 kJ/mol from the main method on average (4.2% of their free energies' mean size). In 189 reactions with no outer waters, ωB97M-V by Psi4 was 0.9 kJ/mol from the main method on average (1.3% of their free energies' mean size).", "runs": "The runs below include those on rival forms, whose warnings needn't apply to the forms that are used."}, "doubts": ["Some of these results are doubtful; see the notes after them."], "results": [{"model": "with 12 outer waters", "equation": "[VO(H₂O)₅]²⁺ + H₂PO₄⁻ ⇌ [VO(H₂PO₄)(H₂O)₄]⁺ + H₂O", "known_error": "Against 553 binding constants that were measured, or follow from measured constants, ωB97M-V's values with 12 outer waters were 2.5 powers of ten off on average (50% of their mean size), with a mean error of +1.8. The other methods' average misses were: PBE0-D3(BJ) 3.3, r²SCAN-D4 2.9, CCSD(T) 2.5 (on 131). Between like-charged cases that differ only in the ion or the ligand, the 2741 changes were off by 67% of their measured mean size, and 92% of the 1754 of a power of ten or more had the right sign. Within one oxidation state, the 2708 changes were off by 67% of their measured mean size, and 92% of the 1736 of a power of ten or more had the right sign. The check of ωB97M-V, whose marks were 2 powers of ten, 50% and 85%, was missed. For the 270 with a ligand that we class, like this one, as binding by one donor, the mean error was +0.3, with a standard deviation of 1.9. For the 137 with this case's charges, the mean error was +1.3, with a standard deviation of 2.0. For the 6 with this ion, the mean error was +0.5, with a standard deviation of 1.4. For the 30 with this ligand, the mean error was −0.5, with a standard deviation of 2.0.", "scatter": "Independent searches of one solute's outer waters scatter by about 6 kJ/mol, which here is a standard deviation of about 1.3 in the value.", "log₁₀ K of binding": {"ωB97M-V": 2.1, "PBE0-D3(BJ)": 3.4, "r²SCAN-D4": 1.9}, "agreement": "The 3 methods agree in sign, and span 1.5, or 71% of ωB97M-V's value. They share the structures and the model of the water, whose errors aren't in that spread."}, {"model": "with no outer waters", "equation": "[VO(H₂O)₅]²⁺ + H₂PO₄⁻ ⇌ [VO(H₂PO₄)(H₂O)₄]⁺ + H₂O", "known_error": "Against 553 binding constants that were measured, or follow from measured constants, ωB97M-V's values with no outer waters were 9.3 powers of ten off on average (185% of their mean size), with a mean error of +9.3. The other methods' average misses were: PBE0-D3(BJ) 10.0, r²SCAN-D4 10.1, LC-ωPBE-D3(BJ) 10.4, CCSD(T) 9.1 (on 188). Between like-charged cases that differ only in the ion or the ligand, the 2741 changes were off by 121% of their measured mean size, and 93% of the 1754 of a power of ten or more had the right sign. Within one oxidation state, the 2708 changes were off by 120% of their measured mean size, and 93% of the 1736 of a power of ten or more had the right sign. The check of ωB97M-V, whose marks were 2 powers of ten, 50% and 85%, was missed. For the 270 with a ligand that we class, like this one, as binding by one donor, the mean error was +6.9, with a standard deviation of 5.1. For the 137 with this case's charges, the mean error was +7.7, with a standard deviation of 4.2. For the 6 with this ion, the mean error was +13.8, with a standard deviation of 3.5. For the 30 with this ligand, the mean error was +6.5, with a standard deviation of 3.8.", "log₁₀ K of binding": {"ωB97M-V": 9.0, "PBE0-D3(BJ)": 9.9, "r²SCAN-D4": 10.0, "LC-ωPBE-D3(BJ)": 9.3}, "agreement": "The 4 methods agree in sign, and span 1.0, or 11% of ωB97M-V's value. They share the structures and the model of the water, whose errors aren't in that spread.", "in_another_continuum": {"ωB97M-V in C-PCM": 14.4}}], "free_energy's_parts_kJ_per_mol": {"ωB97M-V energy in a vacuum": -897.2, "ωB97M-V SMD solvation": 821.3, "B3LYP-D4 nuclear motion, with spin and symmetry": 24.6, "total with no outer waters": -51.4, "ωB97M-V change to the model with outer waters": 39.1, "total with 12 outer waters": -12.3}, "species": [{"species": "[VO(H₂O)₅]²⁺", "spin": "doublet", "spins_tried": ["doublet"], "ωB97M-V_⟨S²⟩": 0.769, "coordination_number": 6, "shape": "octahedral", "opposite_each_other": ["H₂O and H₂O", "H₂O and H₂O", "H₂O and O"], "bonds_to_the_centre": [{"donor": "O", "B3LYP-D4_lengths_Å": [1.573], "ωB97M-V_bond_orders": [2.19]}, {"donor": "H₂O", "B3LYP-D4_lengths_Å": [2.045, 2.05, 2.056, 2.06, 2.234], "ωB97M-V_bond_orders": [0.35, 0.34, 0.34, 0.34, 0.18]}], "ωB97M-V_charges_e": {"V": 1.46, "H₂O, on average": 0.19, "O": -0.43}, "ωB97M-V_spin_on_the_centre": 1.16, "most_positive_proton": {"on": "O", "ωB97M-V_charge_e": 0.454, "B3LYP-D4_bond_length_Å": 0.973}, "ωB97M-V_levels_eV": {"highest filled": -10.952, "lowest empty": -0.241}, "ωB97M-V_dipole_D": 12.25, "ωB97M-V_SMD_solvation_energy_kJ_per_mol": -1002.0, "B3LYP-D4_zero_point_energy_kJ_per_mol": 335.9, "symmetry_number": 4, "searched": {"relaxations by the learned potential": 396, "constitutions ranked by DFT": 13, "forms that DFT began to relax": 12}, "other_forms": [{"form": "[VO(H₂O)₄]²⁺", "spin": "doublet", "shape": "square pyramidal", "donors": {"H₂O": 4, "O": 1}, "free_energy_above_it_with_no_outer_waters_kJ_per_mol": {"ωB97M-V": 27.4, "PBE0-D3(BJ)": 23.2, "r²SCAN-D4": 28.2, "LC-ωPBE-D3(BJ)": 22.7}}], "its_clusters_with_outer_waters": [{"hydrogen_bonds_given_to_the_outer_waters": 10, "hydrogen_bonds_taken_from_them": 0, "ωB97M-V_charge_on_them_e": 0.78, "B3LYP-D4_bonds_to_the_centre_Å": {"O": [1.588], "H₂O": [2.02, 2.03, 2.058, 2.071, 2.228]}, "ωB97M-V_chemical_potential_less_that_with_no_outer_waters_kJ_per_mol": -55.7}, {"hydrogen_bonds_given_to_the_outer_waters": 9, "hydrogen_bonds_taken_from_them": 1, "ωB97M-V_charge_on_them_e": 0.7, "B3LYP-D4_bonds_to_the_centre_Å": {"O": [1.583], "H₂O": [2.028, 2.031, 2.039, 2.042, 2.388]}, "ωB97M-V_chemical_potential_less_that_with_no_outer_waters_kJ_per_mol": -37.8}, {"hydrogen_bonds_given_to_the_outer_waters": 10, "hydrogen_bonds_taken_from_them": 2, "ωB97M-V_charge_on_them_e": 0.74, "B3LYP-D4_bonds_to_the_centre_Å": {"O": [1.584], "H₂O": [2.012, 2.02, 2.05, 2.074, 2.325]}, "ωB97M-V_chemical_potential_less_that_with_no_outer_waters_kJ_per_mol": -48.5}]}, {"species": "H₂PO₄⁻", "spin": "singlet", "the_ligands'_movable_protons_are_on": {"phosphoryl O": 2}, "most_positive_proton": {"on": "O", "ωB97M-V_charge_e": 0.425, "B3LYP-D4_bond_length_Å": 0.972}, "ωB97M-V_most_negative_donor's_charge_e": -1.15, "ωB97M-V_levels_eV": {"highest filled": -10.237, "lowest empty": 0.925}, "ωB97M-V_dipole_D": 7.3, "ωB97M-V_SMD_solvation_energy_kJ_per_mol": -314.3, "B3LYP-D4_zero_point_energy_kJ_per_mol": 95.9, "symmetry_number": 1, "searched": {"relaxations by the learned potential": 176, "constitutions ranked by DFT": 1, "forms that DFT began to relax": 2}, "its_clusters_with_outer_waters": [{"hydrogen_bonds_given_to_the_outer_waters": 2, "hydrogen_bonds_taken_from_them": 7, "ωB97M-V_charge_on_them_e": -0.21, "ωB97M-V_chemical_potential_less_that_with_no_outer_waters_kJ_per_mol": -25.5}, {"hydrogen_bonds_given_to_the_outer_waters": 2, "hydrogen_bonds_taken_from_them": 8, "ωB97M-V_charge_on_them_e": -0.24, "ωB97M-V_chemical_potential_less_that_with_no_outer_waters_kJ_per_mol": -30.9}, {"hydrogen_bonds_given_to_the_outer_waters": 2, "hydrogen_bonds_taken_from_them": 6, "ωB97M-V_charge_on_them_e": -0.21, "ωB97M-V_chemical_potential_less_that_with_no_outer_waters_kJ_per_mol": -27.9}]}, {"species": "[VO(H₂PO₄)(H₂O)₄]⁺", "spin": "doublet", "spins_tried": ["doublet"], "ωB97M-V_⟨S²⟩": 0.766, "coordination_number": 6, "shape": "distorted octahedral", "opposite_each_other": ["H₂O and H₂O", "H₂O and O", "H₂O and phosphoryl O of H₂PO₄"], "bonds_to_the_centre": [{"donor": "phosphoryl O of H₂PO₄", "B3LYP-D4_lengths_Å": [1.954], "ωB97M-V_bond_orders": [0.48]}, {"donor": "O", "B3LYP-D4_lengths_Å": [1.577], "ωB97M-V_bond_orders": [2.14]}, {"donor": "H₂O", "B3LYP-D4_lengths_Å": [2.04, 2.057, 2.086, 2.359], "ωB97M-V_bond_orders": [0.36, 0.33, 0.31, 0.14]}], "ωB97M-V_charges_e": {"V": 1.43, "H₂PO₄": -0.63, "H₂O, on average": 0.17, "O": -0.47}, "ωB97M-V_spin_on_the_centre": 1.13, "the_ligands'_movable_protons_are_on": {"phosphoryl O": 2}, "most_positive_proton": {"on": "O", "ωB97M-V_charge_e": 0.45, "B3LYP-D4_bond_length_Å": 0.972}, "ωB97M-V_levels_eV": {"highest filled": -10.286, "lowest empty": 0.143}, "ωB97M-V_dipole_D": 19.84, "ωB97M-V_SMD_solvation_energy_kJ_per_mol": -464.2, "B3LYP-D4_zero_point_energy_kJ_per_mol": 374.9, "symmetry_number": 1, "searched": {"relaxations by the learned potential": 220, "constitutions ranked by DFT": 27, "forms that DFT began to relax": 9}, "other_forms": [{"form": "[VO(H₂PO₄)(H₂O)₃]⁺", "spin": "doublet", "shape": "square pyramidal", "donors": {"phosphoryl O of H₂PO₄": 1, "H₂O": 3, "O": 1}, "the_ligands'_movable_protons_are_on": {"phosphoryl O": 2}, "free_energy_above_it_with_no_outer_waters_kJ_per_mol": {"ωB97M-V": 7.3, "PBE0-D3(BJ)": 2.8, "r²SCAN-D4": 8.1, "LC-ωPBE-D3(BJ)": 2.9}}], "B3LYP-D4_harmonic_wavenumbers_cm⁻¹": "42 86 93 111 119 132 150 162 170 190 204 217 220 234 256 264 283 289 348 363 371 381 396 431 436 450 458 469 495 525 555 572 671 684 687 851 893 943 982 1032 1061 1116 1153 1576 1577 1586 1594 3111 3538 3727 3733 3744 3748 3774 3803 3807 3819", "B3LYP-D4_atoms_Å": "V 0.000 0.000 0.000; O -0.915 0.633 -1.606; P -1.139 -0.040 -2.962; O -2.391 -1.015 -2.822; O 0.065 -0.744 -3.502; O -1.683 1.108 -3.903; O -1.205 -1.980 -0.438; O 0.606 -1.225 1.575; O 0.867 1.233 0.463; O -1.748 0.407 1.003; O 1.341 -0.960 -1.201; H -2.257 -1.622 -2.060; H -1.670 0.911 -4.856; H -1.854 -2.227 0.241; H -0.667 -2.776 -0.585; H 0.008 -1.936 1.863; H 0.905 -0.771 2.381; H -1.948 -0.096 1.811; H -2.565 0.433 0.475; H 1.032 -1.009 -2.155; H 1.629 -1.848 -0.931", "its_clusters_with_outer_waters": [{"hydrogen_bonds_given_to_the_outer_waters": 8, "hydrogen_bonds_taken_from_them": 3, "ωB97M-V_charge_on_them_e": 0.59, "B3LYP-D4_bonds_to_the_centre_Å": {"phosphoryl O of H₂PO₄": [1.977], "O": [1.584], "H₂O": [2.009, 2.041, 2.049, 2.488]}, "ωB97M-V_chemical_potential_less_that_with_no_outer_waters_kJ_per_mol": -45.3}], "the_first_cluster's_B3LYP-D4_atoms_Å": "V 0.000 0.000 0.000; O -0.774 0.864 -1.601; P -1.299 0.279 -2.912; O -2.708 -0.410 -2.595; O -0.358 -0.718 -3.535; O -1.651 1.481 -3.842; O -1.749 -1.684 -0.543; O 0.279 -1.414 1.457; O 1.139 1.020 0.414; O -1.536 0.794 1.022; O 1.056 -1.202 -1.268; H -2.543 -1.058 -1.839; H -2.025 1.237 -4.771; H -2.456 -1.781 0.135; H -1.474 -2.604 -0.782; H -0.506 -1.649 2.027; H 0.631 -2.270 1.095; H -1.600 0.755 2.020; H -2.452 0.803 0.624; H 0.677 -1.217 -2.183; H 1.207 -2.134 -0.946; O -1.039 -4.180 -1.391; H -1.702 -4.882 -1.313; H -0.955 -3.975 -2.359; O 3.346 -5.137 0.293; H 3.312 -5.685 1.094; H 3.453 -5.774 -0.432; O -3.880 -1.669 1.220; H -4.611 -2.271 1.016; H -4.112 -0.797 0.818; O -3.003 -3.582 -5.578; H -3.522 -4.335 -5.255; H -2.203 -3.553 -4.998; O -0.791 -3.337 -3.958; H 0.012 -3.661 -4.396; H -0.646 -2.361 -3.830; O -5.495 2.954 0.161; H -5.087 3.622 0.735; H -6.362 2.783 0.562; O -2.690 0.830 -6.088; H -2.040 0.466 -6.709; H -3.243 0.053 -5.791; O 1.175 -3.498 0.016; H 0.434 -3.974 -0.426; H 1.936 -4.122 0.105; O -1.837 -1.997 2.999; H -2.645 -1.975 2.433; H -1.861 -2.832 3.491; O -3.954 0.725 -0.084; H -4.523 1.531 -0.005; H -3.801 0.579 -1.034; O -4.131 -1.147 -4.962; H -3.754 -0.969 -4.077; H -3.774 -2.037 -5.204; O -1.619 0.628 3.667; H -1.748 -0.349 3.677; H -2.423 0.999 4.062"}], "notes_on_the_results": {"doubts": ["[VO(H₂O)₅]²⁺: In a cluster with outer waters: It has an imaginary wavenumber of 115i cm⁻¹, which was counted as real, so it may not be a minimum."]}, "run_times": ["a search by a learned potential (OrbMol-v2, with a cheap continuum), with single points by B3LYP-D4 in C-PCM water in PySCF, 4 runs (3 to 20 atoms): 18 to 168 s each on 8 vCPUs (AMD EPYC, Intel Xeon).", "relaxation of the likeliest forms by B3LYP-D4 in C-PCM water, in PySCF, 3 runs (17 atoms): 170 to 589 s each on 8 vCPUs (AMD EPYC).", "a search by a learned potential (OrbMol-v2, with a cheap continuum), with single points and forces by B3LYP-D4 in C-PCM water in PySCF (17 atoms): 227 s on 8 vCPUs (AMD EPYC).", "relaxation of the likeliest forms by B3LYP-D4 in C-PCM water, in PySCF, 2 runs (3 to 7 atoms): 17 to 50 s each on 4 vCPUs (AMD EPYC).", "vibrations by B3LYP-D4 in C-PCM water, in PySCF, 2 runs (3 to 7 atoms): 5 to 67 s each on 4 vCPUs (AMD EPYC).", "def2-TZVPD single points in PySCF, in four functionals in SMD water, and in ωB97M-V also in C-PCM and a vacuum, 12 runs (3 to 21 atoms): 11 to 1,568 s each on 4 vCPUs (AMD EPYC).", "vibrations by B3LYP-D4 in C-PCM water, in PySCF, 5 runs (14 to 21 atoms): 173 to 760 s each on 16 vCPUs (AMD EPYC, Intel Xeon).", "a search of outer waters by a learned potential (OrbMol-v2, with a cheap continuum), 7 runs (43 to 57 atoms): 651 to 1,381 s each on 32 vCPUs (AMD EPYC, Intel Xeon).", "relaxation with outer waters by B3LYP-D4 in C-PCM water, in PySCF, 6 runs (43 to 53 atoms): 320 to 2,000 s each on 16 vCPUs (AMD EPYC, Intel Xeon).", "vibrations with outer waters by B3LYP-D4 in C-PCM water, in PySCF, 16 runs (43 to 57 atoms): 1,238 to 3,759 s each on 32 vCPUs (AMD EPYC, Intel Xeon).", "def2-TZVPD single points in PySCF, in three functionals in SMD water, 6 runs (43 to 53 atoms): 411 to 1,956 s each on 16 vCPUs (AMD EPYC, Intel Xeon).", "a search by a learned potential (OrbMol-v2, with a cheap continuum), with single points and forces by B3LYP-D4 in C-PCM water in PySCF (21 atoms): 797 s on 16 vCPUs (Intel Xeon).", "relaxation of the likeliest forms by B3LYP-D4 in C-PCM water, in PySCF (21 atoms): 1,479 s on 16 vCPUs (AMD EPYC).", "relaxation with outer waters by B3LYP-D4 in C-PCM water, in PySCF (57 atoms): 1,563 s on 32 vCPUs (Intel Xeon).", "def2-TZVPD single points in PySCF, in three functionals in SMD water (57 atoms): 1,549 s on 32 vCPUs (AMD EPYC)."]}